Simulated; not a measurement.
{"formula": "SrTa2O6", "space_group": "P-31m", "property": "effective masses", "method": {"name": "r²SCAN without spin–orbit coupling or phonons, as the bare bands' conductivity masses, averaged over each edge's carriers at 300 K", "program": "The DFT code and BoltzTraP2 26.3.1", "known_error": "In our tests against HSE06 with spin–orbit coupling, r²SCAN's mean masses were 8% off for the electrons of 12 semiconductors and 13% off for the holes of nine, which were mostly too light."}, "notes": ["A carrier's mass is the harmonic mean over directions.", "The distance to the next band is the least at one k-point, among the states within 0.1 eV of the edge.", "Spin–orbit coupling on its heavy atoms can change the masses markedly.", "The remaining notes are on the crystal's structure and ground state.", "In a wide-gap oxide of Ti, V, Nb, Ta, Mo or W, the gap in r²SCAN is typically 0 to 15% below the measured edge of absorption, by our tests."], "structure": {"cell": {"a": 5.314, "c": 5.305}, "sites": [["Sr", "1a", 0, 0, 0], ["Ta", "2d", "1/3", "2/3", 0.5], ["O", "6k", 0.3817, 0, 0.2934]], "relaxed_in": "r²SCAN", "starting_structure": "a calculated one from the Alexandria database"}, "values": {"electron_mass_mₑ": 2.4, "electron_masses_by_direction_mₑ": {"in the ab plane": 2.1, "along c": 3.3}, "electron_density_of_states_mass_mₑ": 4.3, "effective_density_of_conduction_states_at_300_K_per_cm3": 2.2e+20, "conduction_bottom_at": "M", "distance_to_the_next_conduction_band_eV": 0.05, "hole_mass_mₑ": 2.9, "hole_masses_by_direction_mₑ": {"in the ab plane": 3.6, "along c": 2.1}, "hole_density_of_states_mass_mₑ": 9.5, "effective_density_of_valence_states_at_300_K_per_cm3": 7.3e+20, "valence_top_at": "Γ", "distance_to_the_next_valence_band_eV": 0.02}, "ground_state": {"method": "r²SCAN", "program": "dft", "energy_above_hull_meV_per_atom": 36, "magnetic_order": "none"}, "notes_on_the_results": {"notes": ["The valence band comes within 0.02 eV of its top at M too.", "The remaining notes are on the crystal's structure and ground state.", "The crystal lies 36 meV per atom above another structure of this formula, a measured one (COD 1534928) in space group Pnma."]}, "run_times": {"this_property": ["r²SCAN single point with band energies, 2 runs (9 atoms, 81 k-points): 12 s (bands at 65 k-points) and 13 s (bands at 121 k-points) on 4 vCPUs (AMD EPYC).", "r²SCAN single point with band energies, 3 runs (9 atoms, 81 k-points): from 7 s (bands at 276 k-points) to 10 s (bands at 320 k-points) on 16 vCPUs (AMD EPYC), summing to 27 s.", "BoltzTraP2, band interpolation and Boltzmann transport (9 atoms, 9 bands, 434 irreducible k-points): 11 s on 4 vCPUs (Intel Xeon).", "Together these used 9.6 vCPU-minutes."]}}